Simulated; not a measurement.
{"formula": "Ba2SrCaAg", "space_group": "P4/mmm", "property": "plasma frequency and Fermi velocity", "method": {"name": "r²SCAN", "program": "The DFT code and BoltzTraP2 26.3.1", "known_error": "In our tests on 28 metals, its plasma frequencies missed the measured ones by 13% in the median and were mostly too high, most of all in the magnets Fe and FeSn, at 1.7 and 2.6 times the measured."}, "notes": ["BoltzTraP2 interpolated the bands from 512 irreducible k-points. The sums over the Fermi surface are at 300 K, without spin–orbit coupling. The plasma frequency is Drude's, unscreened. All electrons are taken to have one mean free path λ, which isn't calculated. Correlations that make electrons heavier are left out."], "structure": {"cell": {"a": 6.53, "c": 6.067}, "sites": [["Ba", "2e", 0, 0.5, 0.5], ["Sr", "1a", 0, 0, 0], ["Ca", "1c", 0.5, 0.5, 0], ["Ag", "1d", 0.5, 0.5, 0.5]], "relaxed_in": "r²SCAN", "starting_structure": "a calculated one from the Alexandria database"}, "values": {"plasma_frequency_eV": 2.31, "rms_fermi_velocity_1e5_m_per_s": 3.77, "resistivity_times_mean_free_path_1e-16_ohm_m2": 37.5, "lowest_plasma_frequency_eV": 2.12, "highest_plasma_frequency_eV": 2.4, "resistivity_times_mean_free_path_along_best_axis_1e-16_ohm_m2": 35.7, "resistivity_times_mean_free_path_along_worst_axis_1e-16_ohm_m2": 41.8}, "ground_state": {"method": "r²SCAN", "program": "dft", "energy_above_hull_meV_per_atom": 78, "magnetic_order": "none"}, "notes_on_the_results": {"notes": ["The plasma frequency is 2.40 eV in the ab plane and 2.12 along c, with a root mean square of 2.31. On their own k-mesh, these sums have 0.74 states per eV and atom at the Fermi level.", "The resistivity times λ is 35.7 × 10⁻¹⁶ Ω m² in the ab plane and 41.8 along c, with a harmonic mean of 37.5."]}, "run_times": {"this_property": ["r²SCAN single point with band energies, 2 runs (5 atoms, 180 k-points): 14 s (bands at 42 k-points) and 15 s (bands at 90 k-points) on 4 vCPUs (AMD EPYC).", "r²SCAN single point with band energies, 5 runs (5 atoms, 180 k-points): from 7 s (bands at 210 k-points) to 25 s (bands at 512 k-points) on 16 vCPUs (Intel Xeon), summing to 74 s.", "BoltzTraP2, band interpolation and Boltzmann transport, 4 runs (5 atoms, 5 bands): from 3 s (42 irreducible k-points) to 5 s (512 irreducible k-points) on 4 vCPUs (AMD EPYC), summing to 14 s.", "Together these used 23 vCPU-minutes."]}}